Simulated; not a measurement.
{"formula": "V(CO3)2", "space_group": "I-42d", "property": "orbital make-up of the electronic states", "method": {"name": "r²SCAN+U (U = 1 eV on V), with Löwdin's projections of the states", "program": "our DFT code", "known_error": "In our tests on eleven compounds of Cr to Ni, VASP's U, which acts on other orbitals than our DFT code's, gave the d states 1 to 9 points more of the valence edge, in one made the lowest empty state another band's, and moved the d states' centre up by up to 0.4 eV and the anion's p down by up to 0.6 in the five where those were compared, while another choice of orbitals often changes a share by 10 to 60% of itself."}, "notes": ["Our DFT code projects the states on free atoms' orbitals, made orthogonal by Löwdin's method, and our own script averages over energy, so counts and shares are approximate.", "A shell's centre is the mean energy of the middle 80% of its filled states, over all its element's atoms, and its marks are the means around their 10% and 90% points. Its count includes its share of the bonds, so a formally empty shell has one too.", "What a shell has below the lowest energy that is counted, as in the 2s bands of N, O and F, is left out, so its count can be short.", "Energies are from the valence-band top, and states are counted down to −12 eV. A shell may have gaps between its marks, so its centre is a mean and needn't be a level. Weight in a distant band can pull a mark far out, and the centre too.", "The U lowers the filled states of the shell that it acts on and raises the empty ones, so these figures depend on its size.", "The shares of the highest filled and the lowest empty state are means over any states that are degenerate with them. Those within 0.3 eV can differ, since a flatter band nearby can outweigh that state.", "The rest of the states lies in shells that aren't named, such as most elements' outer s, or in no orbital, as between the atoms. Most metals' empty p shells aren't projected on, so their neighbours' counts and shares take in part of that weight.", "The remaining notes are on the crystal's structure and ground state.", "r²SCAN+U can choose the wrong magnetic order, or give one to a crystal that really has none.", "A U can give moments to a compound with one d electron that really has none, as it does the metal SrVO₃, and VO₂, whose ions really pair."], "caution": "The crystal's structure or ground state is in some doubt; see the notes after the results.", "values": {"filled_shells": {"V 3d": {"electrons_per_atom": 2.9, "centre_eV": -3.45, "lower_mark_eV": -8.6, "upper_mark_eV": -0.1}, "C 2p": {"electrons_per_atom": 1.4, "centre_eV": -6.66, "lower_mark_eV": -8.0, "upper_mark_eV": -5.2}, "O 2p": {"electrons_per_atom": 4.7, "centre_eV": -3.95, "lower_mark_eV": -8.4, "upper_mark_eV": -1.3}}, "shares_within_0.3_eV_of_the_valence_band_top_percent": {"V 3d": 62, "O 2p": 34, "C 2p": 2, "the rest": 3}, "shares_within_0.3_eV_of_the_conduction_band_bottom_percent": {"V 3d": 77, "O 2p": 14, "C 2p": 8, "the rest": 1}, "shares_of_the_highest_filled_state_percent": {"V 3d": 59, "O 2p": 37, "C 2p": 2, "the rest": 2}, "shares_of_the_lowest_empty_state_percent": {"V 3d": 80, "C 2p": 11, "O 2p": 9, "the rest": 1}}, "structure": {"cell": {"a": 9.779, "c": 8.969}, "sites": [["V", "8d", 0.2134, 0.25, 0.125], ["C", "16e", 0.0507, 0.202, 0.8488], ["O", "16e", 0.0673, 0.7009, 0.462], ["O", "16e", 0.0648, 0.2043, 0.9895], ["O", "16e", 0.1554, 0.1961, 0.7626]], "relaxed_in": "r²SCAN+U (U = 1 eV on V)", "starting_structure": "a calculated one from the Alexandria database"}, "ground_state": {"method": "r²SCAN+U", "program": "our DFT code", "energy_above_hull_meV_per_atom": 73, "magnetic_order": "antiferromagnetic"}, "notes_on_the_results": {"notes": ["The remaining notes are on the crystal's structure and ground state.", "Another structure of this formula, one from the Materials Project in space group P2_1/c, lies 20 meV per atom below the crystal.", "The electrons with a U may settle in several states, and this is the lowest that a search found in this cell."]}, "run_times": {"this_property": ["Our DFT code, r²SCAN+U single point with density of states (36 atoms, 5×5×5 k-mesh, 9×9×9 k-mesh for the density of states, spin-polarised): 4.5 min on 16 vCPUs (AMD EPYC)."]}}